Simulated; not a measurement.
{"formula": "Zn2VN3", "space_group": "Cmc2_1", "property": "dielectric response", "method": {"name": "r²SCAN perturbation theory, at 0 K", "program": "dft", "known_error": "In our tests against measurements, in r²SCAN, electronic permittivities over 5, in transition metals' compounds, were typically 16% too high (12 crystals), and static ones under 20 in those compounds were 13% off (10, mostly measured at room temperature)."}, "notes": ["In our tests on crystals that have gaps under 1.5 eV and no Pb or Bi, the electronic permittivity was up to 40% off.", "The indices and the reflectance, at normal incidence, hold well below the gap and above the vibrations, and the polarisability is by Clausius and Mossotti's relation. A single permittivity is a mean over directions, and the single index and the reflectance follow from the mean electronic permittivity. The principal indices are listed lowest first, and the birefringence is their spread.", "Tensors have x along a and y in the plane of a and b, and a Born tensor is that of the atom at its site's listed position, with a row for each direction of the field. An element's sites are numbered in the structure's order.", "The listed frequencies are harmonic, at Γ and transverse, with each degenerate set given once. Stability away from Γ wasn't calculated.", "The static permittivity is for a cell that keeps its shape, so it leaves out any part from a piezoelectric strain.", "The remaining notes are on the crystal's structure and ground state.", "The gap in r²SCAN is typically 20 to 30% too narrow, by our tests."], "caution": "Some of these results are doubtful; see the notes after them.", "structure": {"cell": {"a": 9.475, "b": 5.555, "c": 5.225}, "sites": [["Zn", "8b", 0.1665, 0.1642, 0], ["V", "4a", 0, 0.337, 0.4885], ["N", "4a", 0, 0.3548, 0.8453], ["N", "8b", 0.1524, 0.1803, 0.3869]], "relaxed_in": "r²SCAN", "starting_structure": "a calculated one from the Materials Project"}, "values": {"static_permittivity": 16.2, "electronic_permittivity": 8.07, "ionic_permittivity": 8.16, "refractive_index": 2.84, "principal_refractive_indices": [2.779, 2.83, 2.914], "birefringence": 0.135, "reflectance_below_the_gap": 0.23, "electronic_polarisability_Å3_per_formula_unit": 11.5, "static_permittivity_tensor": [[16.8, 0, 0], [0, 14.6, 0], [0, 0, 17.3]], "electronic_permittivity_tensor": [[8.49, 0, 0], [0, 7.72, 0], [0, 0, 8.01]], "born_charges_e": [{"site": "Zn", "mean": 2.24, "tensor": [[2.33, 0.48, -0.28], [-0.23, 2.16, 0.24], [0.17, -0.1, 2.23]]}, {"site": "V", "mean": 4.34, "tensor": [[4.52, 0, 0], [0, 3.94, 0.97], [0, -0.63, 4.56]]}, {"site": "N1", "mean": -3.19, "tensor": [[-1.21, 0, 0], [0, -3.48, -1.29], [0, -1.31, -4.88]]}, {"site": "N2", "mean": -2.81, "tensor": [[-3.99, 1.15, 0.73], [1.33, -2.39, -0.48], [0.49, -0.19, -2.06]]}], "infrared_active_frequencies_cm-1": [119, 150, 167, 185, 189, 192, 204, 248, 255, 304, 342, 435, 455, 465, 480, 505, 534, 534, 563, 610, 626, 665, 727, 826, 835], "permittivity_that_each_adds": [0.01, 0.0, 0.0, 0.0, 0.0, 0.02, 0.81, 0.9, 1.19, 0.02, 0.03, 0.84, 0.03, 0.24, 0.17, 0.21, 0.07, 0.06, 0.07, 1.22, 0.18, 0.93, 1.1, 0.02, 0.05], "other_optical_frequencies_cm-1": [113, 149, 177, 278, 416, 478, 499, 731], "highest_polar_longitudinal_frequency_cm-1": 872}, "ground_state": {"method": "r²SCAN", "program": "dft", "energy_above_hull_meV_per_atom": 0, "magnetic_order": "none"}, "notes_on_the_results": {"notes": ["The k-mesh may be coarse for the vibrations. It wasn't refined further, since a small error in their forces would change the static permittivity by under 4%.", "Of the 8.16 that the ions add to the mean permittivity, 1.22 comes from the vibration at 610 cm⁻¹ (kinetic energy 82% N and 17% V), 1.19 from that at 255 cm⁻¹ (44% Zn, 36% V and 21% N) and 1.10 from that at 727 cm⁻¹ (73% N and 27% V). The lowest vibration that adds 0.1 or more is at 204 cm⁻¹ (46% V, 40% Zn and 14% N), and adds 0.81. The polar vibrations' mean frequency, weighted by what each adds and taken over inverse squares, is 344 cm⁻¹.", "The lowest optical vibration's kinetic energy is 84% Zn, and the highest one's 89% N and 11% V."]}, "run_times": {"this_property": ["r²SCAN DFPT Γ-point phonons, permittivity and Born charges with their ground state (12 atoms, 5×5×5 k-mesh, further k-points of its own for the field's response): 2.1 min on 4 vCPUs (Intel Xeon 6975P-C)."]}}